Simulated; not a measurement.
{"formula": "CsNaTcCl6", "space_group": "P-31c", "property": "Bader charges", "method": {"name": "r²SCAN+rVV10, with Bader's analysis of the density", "program": "our DFT code", "known_error": "In our tests on over 100 crystals, our DFT code's and VASP's mean charges of an element differed by 0.01 e in the median, and by about 0.3 e at most, in perchlorates, where our DFT code's match a calculation with all the electrons."}, "notes": ["A Bader charge is not an oxidation state: in a salt it's usually smaller, and in an alloy it also counts how the atoms share the space.", "Our own script averages the atoms' charges, and gives any maximum of the density on a bond between two like atoms of a non-metal or metalloid to those atoms.", "The remaining notes are on the crystal's structure and ground state.", "Without a U, the gap in r²SCAN+rVV10 of a compound with moments on an open d shell can be several times too narrow.", "r²SCAN+rVV10 can choose the wrong magnetic order, or give one to a crystal that really has none."], "structure": {"cell": {"a": 6.734, "c": 14.97}, "sites": [["Cs", "2b", 0, 0, 0], ["Na", "2c", "1/3", "2/3", 0.25], ["Tc", "2d", "2/3", "1/3", 0.25], ["Cl", "12i", 0.0429, 0.3864, 0.658]], "relaxed_in": "r²SCAN+rVV10", "starting_structure": "a calculated one from the Alexandria database"}, "values": {"mean_charges_e": {"Cs": 0.9, "Na": 0.88, "Tc": 1.75, "Cl": -0.59}, "mean_basin_volumes_Å3": {"Cs": 38.8, "Na": 9.0, "Tc": 12.4, "Cl": 33.0}}, "ground_state": {"method": "r²SCAN+rVV10", "program": "our DFT code", "energy_above_hull_meV_per_atom": 74, "magnetic_order": "antiferromagnetic"}, "notes_on_the_results": {"notes": ["The basins leave out 12% of the cell, where the density is under 0.001 electrons per bohr³."]}, "run_times": {"this_property": ["Our DFT code, r²SCAN+rVV10 single point with Bader charges (36 atoms, 54 k-points, spin-polarised): 2.1 min on 16 vCPUs (Intel Xeon)."]}}